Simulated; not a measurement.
{"series": "Scattering at the faces of Cu (fcc), with an ordered layer of O, with one on each of the face's smallest repeats", "what_changes": "the face", "about": "These values are gathered from the members' own records, and the series may have further members that aren't given here. A pair of members is compared in the methods that have both. The methods disagree on it if two put it in opposite orders, each by more than any stated margin, and it's otherwise too close to tell if one is within that margin. Signs are counted likewise. A percentage is null where the mean size is within the margin. Agreement between methods doesn't show that they're right.", "quantities": [{"quantity": "drift_lost", "methods_and_checks": ["Plane-wave PAW DFT in the DFT code gave the probabilities with which the face reflects each Bloch state at the Fermi level of a half-infinite crystal into each other one. Boltzmann's equation then gave what that costs a current along the face, with the crystal's own band velocities and one mean free path for all states. Nothing is fitted. Structures were relaxed in r²SCAN (with rVV10 under a sheet), in cells about 1 nm wide, but for steps and ordered layers. A learned potential first relaxed any defects and roughness, and annealed or melted any cover that was laid at random, which may have ordered. All methods share those structures. Faces and their endings were chosen by their geometry, and not by their energies. drift_lost is 0 for a face that keeps every electron's velocity along it, and 1 for a diffuse one, and it passes 1 where electrons are turned back. One minus it is the specularity that gives a thick film the same resistivity under Fuchs' boundary condition on this crystal's own Fermi surface. That isn't the one that the free-electron formula would fit, nor the share that keeps its wavevector. The added resistivity times the thickness is for one such face on a film that is much thicker than the mean free path, and doesn't depend on that path. Both are means over the current's directions in the face, unless one is named. A point defect's cross-section is the rise in drift_lost over the flat bare face's, times the area for each defect. The atoms are frozen. Left out are roughness on scales beyond the cell, any conduction by surface states or by a covering layer itself, collisions while an electron lingers at the face, and a thin film's own quantised bands. This method missed its lab check. The main method differed from 14 measured rises in resistivity of thin single-crystal films, of 6 elemental metals, by a factor of 1.8 on average (all too low), with a guessed roughness or cover and the other face diffuse. In the one magnet it was over fourfold too low. It differed from 12 measured effects of covering or roughening a face by a factor of 2.0 on average, and on differences between one metal's covers did hardly better than predicting none. Nearly all of those measurements are from one laboratory. No compound has a firm check. Earlier calculations of scattering at faces missed too. For adsorbates in eight small cells, a cutoff of 570 eV, a thicker slab and a denser self-consistent mesh each moved drift_lost by at most 1.5%, four times the summed k-points by at most 3% (but one bare face's by 7%), and a deeper and finer relaxation by at most 6%. Cells 1.5 times as wide moved it by at most 3% for four rough faces and by +13% for an oxidised one, and raised four lone adsorbates' cross-sections by 0 to 23%. A smearing of 0.2 eV can itself change a face's reflections. Quantum wave packets, in tight-binding models fitted to DFT, were run on wide unrelaxed films 4 to 10 nm thick, with a lifetime of 15 fs. Their rise over the bulk's resistivity was the following multiple of this model's for the same finite film: 1.07 to 1.4 for rough Cu(111) and Cu(100), 1.4 to 1.6 for rough Rh(111), 1.6 to 2.4 for rough Mo(100), 0.8 to 0.9 for flat Cu(111), 1.2 to 1.3 for flat Rh(111), and 1.6 to 1.9 for flat Mo(100). On flat Cu(100) they gave a rise of 2 to 4%, where this model gives under 0.5%."], "members": [{"member": "Cu(111)", "note": "It has one in each 5.5 Å². The layer's amount and order were imposed, and its stability wasn't tested. The layer was given the face's own period, so it can change no wavevector along it, as one with a moiré or with disorder could. On Cu(111) at most one state arrives with each such wavevector, so every such layer has the bare face's value by construction.", "r²SCAN": 0.198, "PBEsol": 0.199, "LAK": 0.203}, {"member": "Cu(100)", "note": "It has one in each 6.4 Å². The layer's amount and order were imposed, and its stability wasn't tested. The layer was given the face's own period, so it can change no wavevector along it, as one with a moiré or with disorder could.", "r²SCAN": 0.003, "PBEsol": 0.003, "LAK": 0.003}, {"member": "Cu(110)", "note": "It has one in each 9.0 Å². The layer's amount and order were imposed, and its stability wasn't tested. The layer was given the face's own period, so it can change no wavevector along it, as one with a moiré or with disorder could.", "r²SCAN": 0.254, "PBEsol": 0.271, "LAK": 0.262}], "agreement": {"margin": 0.02, "all methods": {"on_each_member's_sign": {"agree": 2, "disagree": 0, "too_close_to_tell": 1}, "on_each_pair's_order": {"agree": 3, "disagree": 0}}, "PBEsol against r²SCAN": {"on_each_member's_sign": {"agree": 2, "disagree": 0, "too_close_to_tell": 1}, "on_each_pair's_order": {"agree": 3, "disagree": 0}, "mean_difference": 0.006, "mean_absolute_difference_as_percent_of_the_mean_size": 4.0, "mean_absolute_difference_in_changes_between_members_as_percent_of_their_mean_size": 6.8}, "LAK against r²SCAN": {"on_each_member's_sign": {"agree": 2, "disagree": 0, "too_close_to_tell": 1}, "on_each_pair's_order": {"agree": 3, "disagree": 0}, "mean_difference": 0.00433, "mean_absolute_difference_as_percent_of_the_mean_size": 2.9, "mean_absolute_difference_in_changes_between_members_as_percent_of_their_mean_size": 3.2}}}, {"quantity": "one face's added resistivity times the film's thickness, in µΩ cm nm", "methods_and_checks": ["Plane-wave PAW DFT in the DFT code gave the probabilities with which the face reflects each Bloch state at the Fermi level of a half-infinite crystal into each other one. Boltzmann's equation then gave what that costs a current along the face, with the crystal's own band velocities and one mean free path for all states. Nothing is fitted. Structures were relaxed in r²SCAN (with rVV10 under a sheet), in cells about 1 nm wide, but for steps and ordered layers. A learned potential first relaxed any defects and roughness, and annealed or melted any cover that was laid at random, which may have ordered. All methods share those structures. Faces and their endings were chosen by their geometry, and not by their energies. drift_lost is 0 for a face that keeps every electron's velocity along it, and 1 for a diffuse one, and it passes 1 where electrons are turned back. One minus it is the specularity that gives a thick film the same resistivity under Fuchs' boundary condition on this crystal's own Fermi surface. That isn't the one that the free-electron formula would fit, nor the share that keeps its wavevector. The added resistivity times the thickness is for one such face on a film that is much thicker than the mean free path, and doesn't depend on that path. Both are means over the current's directions in the face, unless one is named. A point defect's cross-section is the rise in drift_lost over the flat bare face's, times the area for each defect. The atoms are frozen. Left out are roughness on scales beyond the cell, any conduction by surface states or by a covering layer itself, collisions while an electron lingers at the face, and a thin film's own quantised bands. This method missed its lab check. The main method differed from 14 measured rises in resistivity of thin single-crystal films, of 6 elemental metals, by a factor of 1.8 on average (all too low), with a guessed roughness or cover and the other face diffuse. In the one magnet it was over fourfold too low. It differed from 12 measured effects of covering or roughening a face by a factor of 2.0 on average, and on differences between one metal's covers did hardly better than predicting none. Nearly all of those measurements are from one laboratory. No compound has a firm check. Earlier calculations of scattering at faces missed too. For adsorbates in eight small cells, a cutoff of 570 eV, a thicker slab and a denser self-consistent mesh each moved drift_lost by at most 1.5%, four times the summed k-points by at most 3% (but one bare face's by 7%), and a deeper and finer relaxation by at most 6%. Cells 1.5 times as wide moved it by at most 3% for four rough faces and by +13% for an oxidised one, and raised four lone adsorbates' cross-sections by 0 to 23%. A smearing of 0.2 eV can itself change a face's reflections. Quantum wave packets, in tight-binding models fitted to DFT, were run on wide unrelaxed films 4 to 10 nm thick, with a lifetime of 15 fs. Their rise over the bulk's resistivity was the following multiple of this model's for the same finite film: 1.07 to 1.4 for rough Cu(111) and Cu(100), 1.4 to 1.6 for rough Rh(111), 1.6 to 2.4 for rough Mo(100), 0.8 to 0.9 for flat Cu(111), 1.2 to 1.3 for flat Rh(111), and 1.6 to 1.9 for flat Mo(100). On flat Cu(100) they gave a rise of 2 to 4%, where this model gives under 0.5%."], "members": [{"member": "Cu(111)", "note": "It has one in each 5.5 Å². The layer's amount and order were imposed, and its stability wasn't tested. The layer was given the face's own period, so it can change no wavevector along it, as one with a moiré or with disorder could. On Cu(111) at most one state arrives with each such wavevector, so every such layer has the bare face's value by construction.", "r²SCAN": 2.31, "PBEsol": 2.3, "LAK": 2.38}, {"member": "Cu(100)", "note": "It has one in each 6.4 Å². The layer's amount and order were imposed, and its stability wasn't tested. The layer was given the face's own period, so it can change no wavevector along it, as one with a moiré or with disorder could.", "r²SCAN": 0.03, "PBEsol": 0.03, "LAK": 0.04}, {"member": "Cu(110)", "note": "It has one in each 9.0 Å². The layer's amount and order were imposed, and its stability wasn't tested. The layer was given the face's own period, so it can change no wavevector along it, as one with a moiré or with disorder could.", "r²SCAN": 3.34, "PBEsol": 3.55, "LAK": 3.46}], "agreement": {"margin": 0.3, "all methods": {"on_each_member's_sign": {"agree": 2, "disagree": 0, "too_close_to_tell": 1}, "on_each_pair's_order": {"agree": 3, "disagree": 0}}, "PBEsol against r²SCAN": {"on_each_member's_sign": {"agree": 2, "disagree": 0, "too_close_to_tell": 1}, "on_each_pair's_order": {"agree": 3, "disagree": 0}, "mean_difference": 0.0667, "mean_absolute_difference_as_percent_of_the_mean_size": 3.9, "mean_absolute_difference_in_changes_between_members_as_percent_of_their_mean_size": 6.6}, "LAK against r²SCAN": {"on_each_member's_sign": {"agree": 2, "disagree": 0, "too_close_to_tell": 1}, "on_each_pair's_order": {"agree": 3, "disagree": 0}, "mean_difference": 0.0667, "mean_absolute_difference_as_percent_of_the_mean_size": 3.5, "mean_absolute_difference_in_changes_between_members_as_percent_of_their_mean_size": 3.3}}}]}